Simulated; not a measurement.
{"formula": "RbNb2PSe10", "space_group": "Pc", "property": "band gap under pressure", "method": {"name": "r²SCAN+rVV10, from cells of slightly less and more volume with the shape and atoms relaxed, at 0 K", "program": "dft", "known_error": "In our tests of r²SCAN on nine mostly stiff crystals without moments, the gap's dE/d ln V was on average 1.0 eV from the measured one and its dE/dP 7 meV per GPa, though a soft crystal's error per GPa can be many times that."}, "notes": ["The remaining notes are on the crystal's structure and ground state.", "The gap in r²SCAN+rVV10 is typically 20 to 30% too narrow, by our tests."], "caution": "Some of these results are doubtful; see the notes after them.", "structure": {"cell": {"a": 7.362, "b": 7.817, "c": 13.591, "beta": 106.35}, "sites": [["Rb", "2a", 0, 0.0159, 0], ["Nb", "2a", 0.4416, 0.4367, 0.2689], ["Nb", "2a", 0.4509, 0.4426, 0.9757], ["P", "2a", 0.5949, 0.0901, 0.1479], ["Se", "2a", 0.1828, 0.3579, 0.3588], ["Se", "2a", 0.1836, 0.3598, 0.8105], ["Se", "2a", 0.1858, 0.4416, 0.0834], ["Se", "2a", 0.384, 0.0955, 0.236], ["Se", "2a", 0.399, 0.3299, 0.6164], ["Se", "2a", 0.4612, 0.0848, 0.9795], ["Se", "2a", 0.6983, 0.3418, 0.4427], ["Se", "2a", 0.7073, 0.3578, 0.164], ["Se", "2a", 0.7199, 0.3827, 0.8832], ["Se", "2a", 0.8049, 0.1053, 0.7009]], "relaxed_in": "r²SCAN+rVV10", "starting_structure": "a measured one from the Crystallography Open Database"}, "values": {"gap_slope_with_pressure_meV_per_GPa": -52.3, "gap_slope_with_log_volume_eV": 1.02, "least_direct_gap_slope_with_log_volume_eV": 0.88, "hydrostatic_bulk_modulus_GPa": 19.4}, "ground_state": {"method": "r²SCAN+rVV10", "program": "dft", "energy_above_hull_meV_per_atom": 2, "band_gap_eV": 1.12, "magnetic_order": "none"}, "notes_on_the_results": {"notes": ["With 2% less and more volume (steps of 0.02 in ln V), and the shape and atoms relaxed, the pressure changes by +0.43 and −0.35 GPa, which is a bulk modulus of 19.4 GPa. Each 1% of volume changes a by 0.48%, b by 0.47% and c by 0.11%, and the angles too.", "The r²SCAN+rVV10 gap changes by −24 meV when squeezed and by +17 meV when stretched, so dE/d ln V is 1.02 eV and dE/dP is −52.3 meV per GPa.", "The least direct gap changes by −19 meV when squeezed and by +16 meV when stretched, so its dE/d ln V is 0.88 eV and its dE/dP is −45.2 meV per GPa.", "A slope of under 1 eV in the volume is within the method's error, so even its sign is unsure."]}, "run_times": {"this_property": ["r²SCAN+rVV10 relaxation in a fixed cell, 9 runs (28 atoms, 60 k-points): from 40 s (3 steps) to 3.7 min (5 steps) on 16 vCPUs, summing to 20 min.", "r²SCAN+rVV10 single point with band energies, 3 runs (28 atoms, bands at 41 k-points): from 77 s to 93 s (both of those: 12 k-points) on 16 vCPUs (Intel Xeon), summing to 4.2 min.", "Together these used 6.4 vCPU-hours."]}}